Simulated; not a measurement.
{"formula": "C5H4N2O7U", "space_group": "P2_1/c", "property": "effective masses", "method": {"name": "r²SCAN+rVV10 without spin–orbit coupling or phonons, as the bare bands' conductivity masses, averaged over each edge's carriers at 300 K", "program": "The DFT code and BoltzTraP2 26.3.1"}, "notes": ["A carrier's mass is the harmonic mean over directions.", "The distance to the next band is the least at one k-point, among the states within 0.1 eV of the edge.", "A density-of-states mass gives the effective density of states at 300 K, and can lie under the conductivity mass where a band isn't parabolic.", "Values are capped at 50 mₑ. A heavier mass is only rough, and the interpolation's noise can make it far too light.", "In reality an actinide's 5f bands are much changed by spin–orbit coupling and by correlation, which are left out, so the figures for any edge that is made of them are only a rough guide.", "Coordinates of k are in the reciprocal axes of the conventional cell.", "The remaining notes are on the crystal's structure and ground state.", "Where empty 5f levels set the gap, that in r²SCAN+rVV10 can be far narrower than a hybrid functional's, and we haven't tested it against measurement.", "With spin–orbit coupling a gap in r²SCAN+rVV10 is usually too narrow, so it needn't be nearer the real one than the gap without."], "caution": "Some of these results are doubtful; see the notes after them.", "structure": {"cell": {"a": 6.858, "b": 11.268, "c": 10.352, "beta": 91.11}, "sites": [["U", "4e", 0.2489, 0.1467, 0.1743], ["C", "4e", 0.0348, 0.0679, 0.699], ["C", "4e", 0.1257, 0.5372, 0.1433], ["C", "4e", 0.2577, 0.552, 0.0441], ["C", "4e", 0.2835, 0.6737, 0.0375], ["C", "4e", 0.4192, 0.7423, 0.9593], ["O", "4e", 0.0912, 0.1695, 0.6673], ["O", "4e", 0.1028, 0.5488, 0.7238], ["O", "4e", 0.1444, 0.1218, 0.0195], ["O", "4e", 0.3385, 0.1703, 0.3341], ["O", "4e", 0.4489, 0.6493, 0.4803], ["O", "4e", 0.4854, 0.5163, 0.6931], ["O", "4e", 0.4879, 0.1888, 0.6281], ["N", "4e", 0.0733, 0.6421, 0.1934], ["N", "4e", 0.1708, 0.7235, 0.1287], ["H", "4e", 0.1526, 0.6877, 0.6509], ["H", "4e", 0.3248, 0.0161, 0.487], ["H", "4e", 0.4844, 0.5682, 0.6167], ["H", "4e", 0.5192, 0.0702, 0.7326]], "relaxed_in": "r²SCAN+rVV10", "starting_structure": "a measured one from the Crystallography Open Database"}, "values": {"electron_mass_mₑ": "over 50", "electron_masses_by_direction_mₑ": {"along b": "over 50", "at 22° from [10−1]": "over 50", "along [101]": "over 50"}, "electron_mass_within_layers_mₑ": "over 50", "electron_density_of_states_mass_mₑ": 41, "effective_density_of_conduction_states_at_300_K_per_cm3": 6.5e+21, "conduction_bottom_at": "Γ", "distance_to_the_next_conduction_band_eV": 0.0, "hole_mass_mₑ": 14, "hole_masses_by_direction_mₑ": {"at 19° from the normal to the bc plane": 11, "along b": 15, "at 19° from c": 19}, "hole_mass_within_layers_mₑ": 15, "hole_density_of_states_mass_mₑ": 7.4, "effective_density_of_valence_states_at_300_K_per_cm3": 5.1e+20, "valence_top_at": "zone-boundary point k = (0.5, 0, 0)", "distance_to_the_next_valence_band_eV": 0.0}, "ground_state": {"method": "r²SCAN+rVV10", "program": "dft", "energy_above_hull_meV_per_atom": 148, "magnetic_order": "none"}, "notes_on_the_results": {"notes": ["Electrons, whose edge lies at Γ: 87 mₑ along b, 170 at 22° from [10−1] and 1300 along [101], with a harmonic mean of 160. Within the layers the mass runs from 87 mₑ along b to 170 at 19° from [10−1], with a harmonic mean of 110. Their density-of-states mass, with all bands and valleys, is 40.8 mₑ. Two bands meet at the edge, to within 5 meV.", "With spin–orbit coupling the conduction bottom is at a point near k = (0.25, 0, −0.5), so the electrons' masses may differ from these.", "A check of the slopes at some points suggests that the interpolation makes the electrons about 9% too heavy.", "The remaining notes are on the crystal's structure and ground state.", "The ground state's band edges weren't searched for again with spin–orbit coupling, so its gap with that may be too wide."], "on_the_method": {"known_error": "We have no test on bands as narrow as its electrons' and holes', whose masses depend strongly on the functional, and whose real carriers often hop as small polarons."}}, "run_times": {"this_property": ["r²SCAN+rVV10 single point with band energies, 6 runs (76 atoms, 12 k-points): from 16 s (bands at 1 k-point) to 2.7 min (bands at 320 k-points) on 16 vCPUs, summing to 7.9 min.", "BoltzTraP2, band interpolation and Boltzmann transport (76 atoms, 29 bands, 118 irreducible k-points): 5 s on 4 vCPUs (AMD EPYC).", "Together these used 2.1 vCPU-hours."]}}